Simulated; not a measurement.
{"formula": "SnF4", "space_group": "I4/mmm", "property": "relaxed structure and ground state", "method": {"name": "PBEsol", "program": "dft", "in_general": "The crystal is relaxed with density functional theory in a plane-wave PAW code, using PBEsol, a GGA functional, with spin. DFT starts from a learned potential's guess (PET-MAD or PET-OMat) where that lies near the starting structure, and from the starting structure too where the guess goes far. A few collinear magnetic orders are tried wherever a moment survives, and the relaxation keeps the starting symmetry unless such an order lowers it. All this is at 0 K, for perfectly ordered crystals, without zero-point energy, spin–orbit coupling, a Hubbard U or long-range dispersion forces."}, "values": {"volume_Å3_per_atom": 13.8, "density_g_per_cm3": 4.69, "formation_energy_eV_per_atom": -2.374, "band_gap_eV": 3.3, "least_direct_gap_eV": 3.55, "magnetic_order": "none"}, "structure": {"cell": {"a": 4.106, "c": 8.186}, "sites": [["Sn", "2a", 0, 0, 0], ["F", "4c", 0, 0.5, 0], ["F", "4e", 0, 0, 0.2307]], "relaxed_in": "PBEsol", "starting_structure": "a measured one from the Crystallography Open Database", "before_relaxation": {"space_group": "I4/mmm", "cell": {"a": 4.05, "c": 7.93}, "sites": [["Sn", "2a", 0, 0, 0], ["F", "4c", 0, 0.5, 0], ["F", "4e", 0, 0, 0.237]]}}, "measured": ["Measured at an unlisted temperature: a = 4.050 Å and c = 7.930 Å (Naturwissenschaften 49, 254, 1962; COD 1528582). The relaxed volume is 6.1% larger. In the measured cell, the relaxed fractional coordinates put every atom within 0.05 Å of its measured place."], "notes_on_the_results": {"notes": ["Relaxed SnF₄: space group I4/mmm, 5 atoms in the primitive cell, 13.80 Å³ per atom, 4.69 g/cm³", "Neighbours: Sn has 6 F (2 at 1.89 and 4 at 2.05 Å) [SnF₆ octahedron]. F1 has 2 Sn at 2.05 Å (180° apart). F2 has 1 Sn at 1.89 Å.", "The strongest bonds, judged by their lengths, form layers, and the shortest contact between those is F–F at 2.92 Å.", "Formation energy: −2.374 eV per atom, from white Sn (space group I4_1/amd; PBEsol puts this form 26 meV per atom lower than grey Sn) and F₂ molecules.", "Magnetism: no moments survive from a start with parallel spins.", "Band gap (PBEsol): 3.30 eV, indirect, from the zone-boundary point k = (0.5, 0.5, 0) to Γ. The least direct gap is 3.55 eV, at Γ. Here k is in the reciprocal axes of the conventional cell."]}, "run_times": {"this_calculation": ["PBEsol single point (5 atoms, 128 k-points, spin-polarised): 10 s on 4 vCPUs (Intel Xeon).", "PBEsol relaxation, 2 runs (5 atoms): 5 s (600 k-points, 2 steps) and 6 s (128 k-points, 9 steps) on 4 vCPUs (AMD EPYC).", "PBEsol single point with band energies, 2 runs (5 atoms, 128 k-points): 3 s (bands at 7 k-points) and 4 s (bands at 90 k-points) on 4 vCPUs (AMD EPYC).", "Together these used 1.9 vCPU-minutes."]}}